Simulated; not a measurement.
{"material": "amorphous Hf₆₉Al₁₈Ti₁₃ oxide", "nominal_atomic_percent": {"Al": 6.19, "Hf": 23.71, "O": 65.64, "Ti": 4.47}, "how_its_cells_were_made": "The learned potential PET-MAD-S 1.6 cooled 6 melts of about 100 atoms (starting temperature 4200 to 4500 K) at 93 to 99 K/ps, with its pressure corrected to DFT's, to 45% of their starting temperature, and then to 300 K in a few ps. VASP, in r²SCAN+rVV10 without spin, then relaxed each glass's atoms and volume at 0 K. Springs kept the hot anions from pairing. So fast a quench leaves more disorder than a real glass has, and the composition may really crystallise or unmix.", "cell": "Number 4 of 6. One cell's values scatter about the glass's.", "atoms_in_the_cell": {"Al": 6, "Hf": 24, "O": 65, "Ti": 4}, "structure": {"method": "A learned potential's quench, last relaxed in r²SCAN+rVV10 by our DFT code.", "cubic_cell_side_angstrom": 10.315, "positions_angstrom": {"Al": [[8.34, 4.46, 2.9], [9.27, 6.54, 1.82], [10.28, 4.17, 1.21], [3.53, 7.97, 1.84], [2.05, 1.6, 7.43], [1.37, 4.25, 8.71]], "Hf": [[3.55, 3.87, 5.17], [3.43, 4.45, 1.39], [4.81, 0.91, 6.28], [7.89, 5.24, 9.43], [5.16, 0.79, 3.12], [0.03, 9.28, 1.64], [3.27, 8.88, 4.61], [2.16, 1.68, 0.37], [7.69, 9.05, 7.83], [1.81, 1.32, 3.52], [7.23, 1.19, 10.22], [4.84, 6.36, 9.74], [9.35, 2.38, 8.32], [4.89, 3.29, 8.56], [4.59, 9.69, 9.08], [9.42, 6.52, 6.95], [5.67, 5.69, 3.37], [10.15, 9.59, 5.31], [6.88, 3.07, 5.24], [8.53, 1.23, 2.84], [0.92, 6.57, 4.17], [7.51, 8.28, 4.37], [5.53, 6.59, 6.63], [10.2, 3.33, 5.42]], "O": [[1.95, 8.24, 1.07], [5.51, 4.82, 5.45], [7.72, 6.43, 3.1], [0.12, 7.57, 2.65], [3.25, 0.19, 10.29], [4.95, 4.25, 0.11], [6.52, 1.37, 1.77], [0.11, 3.59, 9.78], [6.15, 5.08, 8.35], [3.45, 1.86, 2.22], [6.67, 9.53, 9.87], [6.63, 3.98, 3.13], [5.57, 7.74, 8.36], [5.27, 9.88, 4.84], [8.78, 0.39, 1.01], [2.81, 5.9, 0.01], [1.53, 7.99, 5.72], [2.28, 8.25, 8.47], [8.95, 4.71, 7.77], [1.04, 1.12, 8.98], [9.9, 8.63, 7.34], [8.63, 8.05, 1.07], [5.66, 7.27, 4.6], [10.15, 5.17, 2.89], [8.5, 5.01, 1.09], [9.5, 7.56, 4.99], [9.02, 9.61, 3.42], [6.52, 8.97, 2.59], [3.91, 9.48, 2.72], [3.36, 0.31, 7.63], [3.96, 7.88, 6.34], [1.8, 3.1, 4.58], [2.77, 7.28, 3.42], [0.21, 8.9, 9.87], [5.95, 10.04, 7.45], [1.3, 9.64, 3.78], [0.87, 0.43, 6.67], [3.93, 4.49, 3.31], [9.21, 2.97, 2.16], [8.71, 2.4, 6.45], [7.79, 3.0, 9.49], [5.32, 1.52, 9.4], [1.65, 3.59, 1.51], [3.05, 0.63, 4.98], [10.14, 1.49, 4.29], [1.11, 5.97, 8.15], [7.12, 1.37, 4.24], [0.92, 0.84, 1.7], [4.9, 2.31, 4.62], [4.57, 8.24, 0.31], [3.87, 5.73, 7.85], [0.22, 6.07, 0.46], [6.65, 6.53, 0.3], [7.46, 7.22, 6.39], [8.11, 9.62, 5.85], [8.52, 4.09, 4.64], [6.01, 2.52, 6.99], [4.52, 6.33, 1.78], [8.51, 0.54, 8.57], [2.79, 3.26, 9.33], [3.48, 2.71, 6.93], [8.42, 7.09, 8.7], [0.9, 3.11, 7.32], [0.2, 5.33, 5.66], [2.64, 5.62, 5.54]], "Ti": [[1.42, 7.17, 10.02], [0.91, 9.54, 8.33], [6.85, 8.28, 0.95], [2.53, 6.81, 6.97]]}}, "density": {"method": "The volume that VASP's r²SCAN+rVV10 gave after the learned potential's quench.", "known_error": "It was 4% from the measured density (root mean square) in 45 oxide glasses and dense films.", "g_per_cm3": 8.59}, "thermal_conductivity": {"method": "Calculated by the harmonic theory of Allen and Feldman, in r²SCAN+rVV10 without spin, by our plane-wave PAW DFT code. That relaxed the cell's atoms again at its volume, to 0.003 eV/Å, and found its force constants by perturbation theory, at 500 eV and Γ. They were interpolated to 4×4×4 wavevectors, with the long-ranged forces of the Born charges. A mode's diffusivity sums its couplings to the others by the heat flux, and we gave that sum's delta function a Gaussian's standard deviation of 1.3 meV, which is four spacings of the lower half of the modes. The modes have Bose–Einstein statistics, and the structure is frozen at every temperature. Anharmonicity, the long free paths of sound waves, any electrons' heat and a film's interfaces are left out.", "known_error": "It usually reads low, and it failed its check on films. For about 55 bulk oxide glasses at room temperature, it gave a median 0.8 of the measured value, and 0.65 to 1.1 for eight in ten. About a quarter of those were measured as diffusivities, which we multiplied by our own heat capacities. For 19 oxide and nitride films the median was 0.8 too, but that range was 0.5 to 1.6, and it predicted the changes between one laboratory's films no better than assuming none. In–Zn and In–Ga–Zn oxides read 0.45 to 0.75, and no oxide of Hf or Zr could be checked. Other temperatures are nearly unchecked, and the cold values can be much lower still, as Si₃N₄'s was at 100 K.", "at_300_k_w_per_m_k": 0.941, "along_x_y_and_z_at_300_k_w_per_m_k": [0.951, 0.948, 0.923], "by_temperature_w_per_m_k": {"100 K": 0.401, "150 K": 0.59, "200 K": 0.743, "250 K": 0.857, "300 K": 0.941, "400 K": 1.05, "500 K": 1.11, "600 K": 1.14}}, "dielectric_response": {"method": "Perturbation theory in r²SCAN+rVV10 by our DFT code, on a shifted 2×2×2 mesh, with the ions' part from the harmonic modes at Γ. One soft mode can dominate that part in a cell.", "known_error": "These weren't themselves checked against measurements. In 356 oxide cells both constants were a median 2% above those of a method in VASP, whose static constant erred by about 25% against measured oxides. That one was 1.6 to 1.8 times too high for five of nine films with much La or Zr, and only 0.4 to 0.6 of the four highest measured constants, those of Nb₂O₅, SrTa₂O₆, LaLuO₃ and a bismuth borate.", "electronic_dielectric_constant": 4.57, "static_dielectric_constant": 22.7, "mean_born_charges_e": {"Al": 3.22, "Hf": 5.05, "O": -2.45, "Ti": 4.76}}, "run_times": ["r²SCAN+rVV10 relaxation, perturbation theory with a field and Allen–Feldman sums in our DFT code (99 atoms): 659 s on 16 vCPUs (AMD EPYC)."]}